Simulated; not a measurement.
{"formula": "RuGa2", "space_group": "Fddd", "property": "relaxed structure and ground state", "method": {"name": "LDA", "program": "dft", "in_general": "The crystal is relaxed with density functional theory in a plane-wave PAW code, using LDA, the local density approximation, with spin. DFT starts from a learned potential's guess (PET-MAD or PET-OMat) where that lies near the starting structure, and from the starting structure too where the guess goes far. A few collinear magnetic orders are tried wherever a moment survives, and the relaxation keeps the starting symmetry unless such an order lowers it. All this is at 0 K, for perfectly ordered crystals, without zero-point energy, spin–orbit coupling, a Hubbard U or long-range dispersion forces.", "caveats": ["Its PAW files were made for PBE, and in tests two programs' LDA formation energies typically differed by 0.01 eV per atom, and by 0.02 in oxides."]}, "values": {"volume_Å3_per_atom": 13.51, "density_g_per_cm3": 9.86, "formation_energy_eV_per_atom": -0.438, "band_gap_eV": 0.15, "least_direct_gap_eV": 0.97, "magnetic_order": "none"}, "structure": {"origin_choice": 2, "cell": {"a": 4.674, "b": 8.074, "c": 8.59}, "sites": [["Ru", "8a", 0.125, 0.125, 0.125], ["Ga", "16f", 0.125, 0.4558, 0.125]], "relaxed_in": "LDA", "starting_structure": "a calculated one from the Materials Project", "before_relaxation": {"space_group": "Fddd", "origin_choice": 2, "cell": {"a": 4.727, "b": 8.189, "c": 8.69}, "sites": [["Ru", "8a", 0.125, 0.125, 0.125], ["Ga", "16f", 0.125, 0.4559, 0.125]]}}, "notes_on_the_results": {"notes": ["Relaxed RuGa₂: space group Fddd, 6 atoms in the primitive cell, 13.51 Å³ per atom, 9.86 g/cm³", "Neighbours: Ru has 10 Ga (4 at 2.53, 2 at 2.67 and 4 at 2.71 Å) and 4 Ru at 3.17 Å. Ga has 5 Ru (2 at 2.53, 1 at 2.67 and 2 at 2.71 Å) and 5 Ga (2 at 2.55, 2 at 2.68 and 1 at 2.73 Å).", "Formation energy: −0.438 eV per atom, from hcp Ru (space group P6_3/mmc) and α-Ga (space group Cmce).", "Magnetism: no moments survive from a start with parallel spins.", "Band gap (LDA): 0.15 eV, indirect, from Γ to a point near k = (0.66, 0, 0). The least direct gap is 0.97 eV, at a point near k = (0, 0, 0.55). Here k is in the reciprocal axes of the conventional cell."]}, "run_times": {"this_calculation": ["LDA single point, 4 runs (6 atoms): from 3 s (135 k-points, light settings) to 13 s (135 k-points, spin-polarised, light settings) on 4 vCPUs, summing to 26 s.", "LDA relaxation (6 atoms, 240 k-points, 6 steps): 7 s on 4 vCPUs (AMD EPYC).", "LDA single point with band energies, 3 runs (6 atoms, 256 k-points): from 4 s (bands at 30 k-points) to 8 s (bands at 259 k-points) on 4 vCPUs (AMD EPYC), summing to 16 s.", "Together these used 3.3 vCPU-minutes."]}}